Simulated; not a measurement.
{"formula": "Ba3PuZr2O9", "space_group": "P-3m1", "property": "relaxed structure and formation energy", "method": {"name": "r²SCAN+U (U = 1 eV on Pu)", "program": "dft", "known_error": "On 18 oxides and halides of Np and Pu in our tests, each left out of the fit of its elements' energies, it missed measured formation enthalpies by 0.04 eV per atom on average, but, partly against estimated enthalpies, it put some halides 0.05 to 0.27 too low."}, "notes": ["A learned potential took the relaxation's first steps, and DFT finished it. No distortion of lower symmetry was looked for, except any that an order of spins or orbitals brings, so the crystal may be unstable against one.", "The values with spin–orbit coupling rest on a further run, with no atom moved and the spins started along c. All the others leave it out.", "The hull is built from a list of measured and predicted phases of these elements, in the same method. Most of those were relaxed by a learned potential and then loosely by DFT, which in a few left the potential's cell as it was.", "The energies of the metals with a U, and of O₂, F₂ and Cl₂, each have a shift that is fitted to measured formation enthalpies.", "The density takes Pu's mass number as 244.", "A label such as Ba1 counts that element's sites, in the structure's order.", "The formation energy is relative to bcc Ba, Pu's fitted energy, ω-Zr (not its usual form) and O₂'s fitted energy.", "Our list of phases has no other structure of this formula, so none was compared.", "The moments on plutonium are the spins alone, without the orbital moment, which opposes the spin and is usually as large or larger. The real moments on plutonium, and their order, may be quite different, or they may vanish.", "Plutonium has no stable isotope, so this crystal is radioactive.", "Its gap is called direct or indirect in the zone of the magnetic cell, which is twice as large as the crystal's primitive cell and folds its bands.", "The formation energy isn't corrected for spin–orbit coupling.", "In our tests on NpO₂ and PuO₂, the gap in r²SCAN+U was 0.9 to 1.4 eV too narrow (against the measured gaps in McCleskey et al., J. Appl. Phys. 113, 013515, 2013).", "r²SCAN+U can choose the wrong magnetic order, or give one to a crystal that really has none."], "caution": "Some of these results are doubtful; see the notes after them.", "structure": {"cell": {"a": 6.032, "c": 7.441}, "sites": [["Ba", "1a", 0, 0, 0], ["Ba", "2d", "1/3", "2/3", 0.3252], ["Pu", "1b", 0, 0, 0.5], ["Zr", "2d", "1/3", "2/3", 0.8385], ["O", "3e", 0.5, 0, 0], ["O", "6i", 0.1704, 0.8296, 0.6762]], "relaxed_in": "r²SCAN+U (U = 1 eV on Pu)", "before_relaxation": {"source": "a calculated one from the Alexandria database", "space_group": "P-3m1", "cell": {"a": 6.091, "c": 7.47}, "sites": [["Ba", "1a", 0, 0, 0], ["Ba", "2d", "1/3", "2/3", 0.3305], ["Pu", "1b", 0, 0, 0.5], ["Zr", "2d", "1/3", "2/3", 0.8378], ["O", "3e", 0.5, 0, 0], ["O", "6i", 0.1701, 0.8299, 0.6723]]}}, "values": {"formation_energy_eV_per_atom": -3.566, "energy_above_hull_meV_per_atom": 18, "band_gap_eV": 2.03, "gap_is_direct": false, "least_direct_gap_eV": 2.07, "density_g_per_cm3": 6.96, "volume_Å3_per_atom": 15.63, "magnetic_order": "antiferromagnetic", "kind_of_order_is_decided_in_this_method": false, "net_moment_μB_per_formula_unit": 0.0, "band_gap_with_spin_orbit_eV": 2.07, "dimensions_of_bonding": 3, "is_polar": false, "nearest_neighbours_Å": {"Zr–O": 2.09, "Pu–O": 2.21, "Ba–O": 2.98}, "neighbours": {"Ba1": "12 O (6 at 3.00 and 6 at 3.02 Å) [BaO₁₂ cuboctahedron]", "Ba2": "12 O (3 at 2.98, 6 at 3.02 and 3 at 3.12 Å) [BaO₁₂ cuboctahedron]", "Pu": "6 O at 2.21 Å [PuO₆ octahedron]", "Zr": "6 O (3 at 2.09 and 3 at 2.12 Å) [ZrO₆ octahedron]", "O1": "2 Zr at 2.12 Å (180° apart) and 4 Ba (2 at 2.98 and 2 at 3.02 Å)", "O2": "1 Zr at 2.09 Å, 1 Pu at 2.21 Å and 4 Ba (1 at 3.00, 2 at 3.02 and 1 at 3.12 Å)"}, "shortest_distances_of_other_pairs_Å": {"Ba–Zr": 3.62, "Ba–Pu": 3.72}, "lowest_mixture_of_other_formulas": [{"formula": "BaZrO3", "space_group": "Pm-3m", "share_of_atoms": 0.667, "formation_energy_eV_per_atom": -3.685, "structure_is_from": "the Materials Project"}, {"formula": "BaPuO3", "space_group": "Pnma", "share_of_atoms": 0.333, "formation_energy_eV_per_atom": -3.381, "structure_is_from": "the Materials Project"}], "energy_above_that_mixture_meV_per_atom": 18}, "notes_on_the_results": {"notes": ["The lowest orders that were compared lie within 1 meV per magnetic atom of each other, so in this method the crystal would order only below about 10 K, if at all, unless other pairs of spins couple more strongly.", "Through its 12 O, Ba1 shares faces with 6 Ba, 2 Pu and 6 Zr, and corners with 12 Ba. Through its 12 O, Ba2 shares faces with 6 Ba, 3 Pu and 5 Zr, and corners with 12 Ba. Through its 6 O, Pu shares faces with 8 Ba, and corners with 6 Zr. Through its 6 O, Zr shares faces with 8 Ba, and corners with 3 Pu and 3 Zr (Zr–O–Zr 180°).", "The magnetic order is undecided, since the lowest states are too close to rank with confidence.", "The gap depends on the order: in r²SCAN+U and on the same k-points, another state, with a net moment of 4.0 μB per formula unit, has a gap that is 0.08 eV narrower.", "Occupations of the f shells' natural orbitals, out of 1 for each spin, with U = 1 eV on Pu: Pu, majority 0.99 × 4, 0.17 × 2, 0.13 and minority 0.12 × 2, 0.11, 0.05 × 2, 0.04, 0.00. These 5f orbitals are found without spin–orbit coupling, which would mix them, so the real states are combinations of them.", "The electrons with a U may settle in several states, and this is the lowest that a search found in this cell."]}, "run_times": {"relaxation_and_ground_state": ["The learned potential PET-OMat, first guess at the structure, which DFT may not use (15 atoms): 9 s on 4 vCPUs (Intel Xeon).", "r²SCAN+U single point, 8 runs (spin-polarised): from 25 s (15 atoms, 36 k-points, light settings) to 73 s (15 atoms, 144 k-points) on 4 vCPUs, summing to 6.2 min.", "r²SCAN+U single point, 3 runs (30 atoms, spin-polarised): from 25 s (18 k-points, light settings) to 99 s (72 k-points) on 16 vCPUs (Intel Xeon), summing to 2.5 min.", "r²SCAN+U search for the lowest filling of the orbitals, 2 runs (spin-polarised, light settings): 50 s (15 atoms, 18 k-points) and 70 s (30 atoms, 8 k-points) on 4 vCPUs (Intel Xeon).", "r²SCAN+U relaxation (15 atoms, 36 k-points, spin-polarised, 8 steps): 1.9 min on 4 vCPUs (Intel Xeon).", "r²SCAN+U single point with band energies, 3 runs (30 atoms, spin-polarised): from 45 s (18 k-points, bands at 12 k-points) to 2.5 min (72 k-points, bands at 72 k-points) on 16 vCPUs, summing to 4.0 min.", "r²SCAN+U+SOC single point with band energies (30 atoms, 18 k-points, bands at 12 k-points): 7.9 min on 16 vCPUs (Intel Xeon).", "Together these used 4.5 vCPU-hours."]}}